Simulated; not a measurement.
{"formula": "Zr3Au2Al", "space_group": "Fd-3m", "property": "orbital make-up of the electronic states", "method": {"name": "r²SCAN, with Löwdin's projections of the states", "program": "our DFT code", "known_error": "In our tests on 61 crystals, our DFT code and VASP agreed within 0.05 eV on a centre and 1 point on a share nine times in ten, but another choice of orbitals often changes a share by 10 to 60% of itself, and typically moves a centre by 0.1 eV, or by 0.3 for an early metal's d and 0.7 for a metal's p."}, "notes": ["Our DFT code projects the states on free atoms' orbitals, made orthogonal by Löwdin's method, and our own script averages over energy, so counts and shares are approximate.", "A shell's centre is the mean energy of the middle 80% of its filled states, over all its element's atoms, and its marks are the means around their 10% and 90% points. Its count includes its share of the bonds, so a formally empty shell has one too.", "Energies are from the Fermi level, and states are counted down to −12 eV, or −17 for Zr 4d and Al 3p. A shell may have gaps between its marks, so its centre is a mean and needn't be a level. Weight in a distant band can pull a mark far out, and the centre too.", "Densities of states are of both spins, and are converged to about 5%, except beside narrow peaks and in dips. Those at the Fermi level are averaged over about 0.1 eV, so beside a steep edge they take in its tail.", "The rest of the states lies in shells that aren't named, such as most elements' outer s, or in no orbital, as between the atoms. Most metals' empty p shells aren't projected on, so their neighbours' counts and shares take in part of that weight.", "These states are calculated without spin–orbit coupling, which would split Au 5d."], "values": {"filled_shells": {"Zr 4d": {"electrons_per_atom": 3.1, "centre_eV": -1.74, "lower_mark_eV": -5.3, "upper_mark_eV": -0.2}, "Au 5d": {"electrons_per_atom": 9.5, "centre_eV": -5.59, "lower_mark_eV": -6.7, "upper_mark_eV": -4.2}, "Al 3p": {"electrons_per_atom": 2.7, "centre_eV": -3.24, "lower_mark_eV": -7.1, "upper_mark_eV": -0.6}}, "states_at_the_fermi_level_per_eV_per_atom": 0.69, "mean_states_per_eV_per_atom_in_ranges_from_the_fermi_level": {"−1.5 to 0 eV": 0.8, "−0.3 to 0 eV": 0.96, "0 to 0.3 eV": 0.75, "0 to 1.5 eV": 0.87}, "shares_at_the_fermi_level_percent": {"Zr 4d": 81, "Au 5d": 7, "Al 3p": 5, "the rest": 7}, "states_at_the_fermi_level_per_eV_per_atom_of_its_element": {"Zr 4d": 1.13, "Au 5d": 0.15, "Al 3p": 0.2}}, "structure": {"origin_choice": 2, "cell": {"a": 12.363}, "sites": [["Zr", "48f", 0.4271, 0.125, 0.125], ["Au", "32e", 0.2126, 0.2126, 0.2126], ["Al", "16c", 0, 0, 0]], "relaxed_in": "r²SCAN", "starting_structure": "a calculated one from the Materials Project"}, "ground_state": {"method": "r²SCAN", "program": "our DFT code", "energy_above_hull_meV_per_atom": 70, "magnetic_order": "none"}, "notes_on_the_results": {"notes": ["Within 1.5 eV of the Fermi level the density of states, per eV and atom and averaged over about 0.1 eV, is highest (1.27) at −0.30 eV. It stays above half of that from −0.58 to +1.23 eV. Within 1.5 eV of the Fermi level it is lowest (0.44) at −1.15 eV."]}, "run_times": {"this_property": ["Our DFT code, r²SCAN single point with density of states (24 atoms, 5×5×5 k-mesh, 9×9×9 k-mesh for the density of states): 31 s on 16 vCPUs (AMD EPYC)."]}}